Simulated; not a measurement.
{"formula": "YRh4Sn3", "space_group": "R-3m", "property": "plasma frequency and Fermi velocity", "method": {"name": "r²SCAN", "program": "The DFT code and BoltzTraP2 26.3.1", "known_error": "In our tests on 28 metals, its plasma frequencies missed the measured ones by 13% in the median and were mostly too high, most of all in the magnets Fe and FeSn, at 1.7 and 2.6 times the measured."}, "notes": ["BoltzTraP2 interpolated the bands from 396 irreducible k-points. The sums over the Fermi surface are at 300 K, without spin–orbit coupling. The plasma frequency is Drude's, unscreened. All electrons are taken to have one mean free path λ, which isn't calculated. Correlations that make electrons heavier are left out."], "structure": {"cell": {"a": 4.548, "c": 23.962}, "sites": [["Y", "3a", 0, 0, 0], ["Rh", "6c", 0, 0, 0.1307], ["Rh", "6c", 0, 0, 0.3939], ["Sn", "3b", 0, 0, 0.5], ["Sn", "6c", 0, 0, 0.2542]], "relaxed_in": "r²SCAN", "starting_structure": "a calculated one from the Alexandria database"}, "values": {"plasma_frequency_eV": 4.17, "rms_fermi_velocity_1e5_m_per_s": 5.38, "resistivity_times_mean_free_path_1e-16_ohm_m2": 16.3, "lowest_plasma_frequency_eV": 3.18, "highest_plasma_frequency_eV": 4.58, "resistivity_times_mean_free_path_along_best_axis_1e-16_ohm_m2": 13.5, "resistivity_times_mean_free_path_along_worst_axis_1e-16_ohm_m2": 27.5}, "ground_state": {"method": "r²SCAN", "program": "dft", "energy_above_hull_meV_per_atom": 73, "magnetic_order": "none"}, "notes_on_the_results": {"notes": ["The plasma frequency is 4.58 eV in the ab plane and 3.18 along c, with a root mean square of 4.17. On their own k-mesh, these sums have 0.41 states per eV and atom at the Fermi level.", "The resistivity times λ is 13.5 × 10⁻¹⁶ Ω m² in the ab plane and 27.5 along c, with a harmonic mean of 16.3."]}, "run_times": {"this_property": ["r²SCAN single point with band energies (8 atoms, 392 k-points, bands at 58 k-points): 15 s on 4 vCPUs (AMD EPYC).", "r²SCAN single point with band energies, 4 runs (8 atoms, 392 k-points): from 8 s (bands at 169 k-points) to 14 s (bands at 320 k-points) on 16 vCPUs (AMD EPYC), summing to 40 s.", "BoltzTraP2, band interpolation and Boltzmann transport, 3 runs (8 atoms, 5 bands): from 6 s (396 irreducible k-points) to 8 s (169 irreducible k-points) on 4 vCPUs (AMD EPYC), summing to 21 s.", "Together these used 13 vCPU-minutes."]}}